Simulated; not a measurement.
{"formula": "UIrAl", "space_group": "P-62m", "property": "Mössbauer parameters", "of": {"nucleus": "193Ir"}, "method": {"name": "r²SCAN", "program": "dft", "known_error": "These runs use the DFT code's usual PAW data, as the ground state did."}, "notes": ["The hyperfine field rests on the calculated magnetic order, leaves out its orbital and dipolar parts, which can be as large, and isn't given as a value. It has hardly been tested at this nucleus, and may be several times off.", "Spin–orbit coupling is left out, which can move the gradients at and beside U and Ir. In our tests it moved some heavy elements' by next to nothing, and Bi's in Bi₂Se₃ by over half.", "The gradients are those of the magnetic state, whose order, uneven filling of the orbitals or slight distortion can give a site a gradient or an asymmetry that the structure's symmetry forbids.", "Where the asymmetry is near 1, the signs and Vzz's axis say little.", "The remaining notes are on the crystal's structure and ground state.", "A partly filled 5f shell has several states in r²SCAN, and a calculation can end in one that is up to 0.1 eV per atom above the lowest, with another gap and another ranking of the magnetic orders. In our tests, r²SCAN's volumes for metals with moments on uranium ran from 4% too small to 7% too large.", "DFT can miss strong correlation in the 5f bands of uranium, so the real states at the Fermi level may be quite different.", "r²SCAN can give a metal moments that are too large, or that the real one lacks, and can choose the wrong order."], "caution": "The crystal's structure or ground state is in some doubt; see the notes after the results.", "values": {"sites": {"Ir1": {"isomer_shift_mm_per_s": 1.29, "quadrupole_splitting_mm_per_s": -0.8, "Vzz_1e21_V_per_m2": -4.56, "asymmetry": 0.96, "Vzz_axis": "along c", "contact_hyperfine_field_T": null}, "Ir2": {"isomer_shift_mm_per_s": 2.47, "quadrupole_splitting_mm_per_s": 5.92, "Vzz_1e21_V_per_m2": 38.4, "asymmetry": 0.05, "Vzz_axis": "along c", "contact_hyperfine_field_T": null}}, "mean_isomer_shift_mm_per_s": 2.08}, "structure": {"cell": {"a": 6.958, "c": 4.073}, "sites": [["U", "3f", 0.4256, 0, 0], ["Ir", "1a", 0, 0, 0], ["Ir", "2d", "1/3", "2/3", 0.5], ["Al", "3g", 0.7665, 0, 0.5]], "relaxed_in": "r²SCAN", "starting_structure": "a calculated one from the Materials Project"}, "ground_state": {"method": "r²SCAN", "program": "dft", "energy_above_hull_meV_per_atom": 0, "magnetic_order": "antiferromagnetic", "kind_of_order_is_decided_in_this_method": false}, "notes_on_the_results": {"notes": ["The parameters are for atoms at rest. Velocities are for the γ ray of 73 keV. The splitting has the sign of eQVzz, for the ground level's tabulated quadrupole moment Q of +751 mb (Stone, IAEA, INDC(NDS)-0833, 2021). A site's number counts its element's sites in the structure's order.", "At Ir1 the calculation gives a contact hyperfine field of size 2.9 T.", "At Ir2 the calculation gives a contact hyperfine field of zero.", "By Löwdin's projections in the DFT code, Ir1's d orbitals hold 8.00 electrons, and dxy + dx²−y² − (dxz + dyz)/2 − dz² is +0.02, with z along the axis of Vzz; Ir2's d orbitals hold 7.86 electrons, and dxy + dx²−y² − (dxz + dyz)/2 − dz² is +0.04, with z along the axis of Vzz. These counts move charge from anions to cations, so they compare only between sites with like neighbours, and to about 0.03 electron. A positive imbalance makes Vzz more positive, but uneven p orbitals, which aren't counted, often outweigh it.", "The isomer shift is against Ir metal, from the density at the nucleus by a straight line that is fitted to the measured shifts of 7 sites. So few sites make the known error itself unsure, and five of them are complex ions, which we calculated in salts of our own choice.", "The remaining notes are on the crystal's structure and ground state.", "The ground state's moments on uranium are the spins alone, without the orbital moments that spin–orbit coupling brings. The real moments on uranium, and their order, may be quite different, and in many such metals they vanish.", "In its magnetic order, a distortion shifts atoms by up to 0.02 Å, which is averaged out in the structure that is given."]}, "run_times": {"this_property": ["r²SCAN single point with electric field gradients (18 atoms, 576 k-points, spin-polarised): 6.7 min on 16 vCPUs (Intel Xeon).", "r²SCAN single point with electric field gradients on a coarser k-mesh as a check (18 atoms, 256 k-points, spin-polarised): 3.9 min on 16 vCPUs (Intel Xeon).", "r²SCAN single point (18 atoms, 384 k-points, spin-polarised): 2.5 min on 16 vCPUs (AMD EPYC).", "Together these used 3.5 vCPU-hours."]}}